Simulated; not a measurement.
{"formula": "Pa2Am4O11", "space_group": "C2", "property": "magnetic ground state among collinear orders", "method": {"name": "r²SCAN", "program": "dft", "known_error": "On compounds of Ce, Yb and the actinides in our tests, it told rightly whether a magnet has a net moment or is an antiferromagnet in 29 of 41, and gave moments to 30 of 43 that have no magnetic order."}, "notes": ["The moments are spins alone, and a site's is that within a sphere whose radius is about 0.4 of its atom's shortest bond.", "A label such as Am1 counts that element's sites, in the structure's order.", "The values with spin–orbit coupling rest on a further run, with no atom moved and the spins started along c. All the others leave it out.", "Nearly all the compounds of Am from which the hull is built are copies of like elements' compounds, so a missing competing phase is likelier than usual.", "Few compounds of Pa have been made, so a missing competing phase is likelier than usual.", "A partly filled 5f shell has several states in r²SCAN, and a calculation can end in one that is up to 0.1 eV per atom above the lowest, with another gap and another ranking of the magnetic orders. In our tests against measurement, r²SCAN bound trivalent americium too weakly, by about 0.8 eV for each Am atom, and tetravalent by 0.4. So it can make americium divalent where it really isn't.", "The moments on americium are the spins alone, without the orbital moment. In trivalent americium, the usual kind, the orbital moment cancels the spin, so americium may really have no moment.", "r²SCAN puts the filled 5f levels of americium too high and the empty ones too low, so the real gap may be much wider than r²SCAN's, as it was by 1.5 to 2 eV in our tests of three dioxides.", "The ground state's two gaps alone don't show whether spin–orbit coupling has inverted the bands.", "With spin–orbit coupling a gap in r²SCAN is usually too narrow, unless the bands are inverted, so it needn't be nearer the real one than the gap without."], "caution": "Some of these results are doubtful; see the notes after them.", "values": {"magnetic_order": "ferromagnetic", "kind_of_order_is_decided_in_this_method": false, "net_moment_μB_per_formula_unit": 24.0, "magnetisation_T": 1.15, "site_moments_μB": {"Pa": 0.1, "Am1": 5.35, "Am2": 5.36, "O1": -0.03, "O3": -0.07, "O4": -0.03, "O5": -0.04, "O6": -0.05}, "with_spin_orbit": {"sizes_of_spin_moments_μB": {"Am": 5.16}, "net_spin_moment_μB_per_formula_unit": 23.32}, "without_it_on_the_same_k_points": {"sizes_of_spin_moments_μB": {"Am": 5.35}, "net_spin_moment_μB_per_formula_unit": 24.0}, "list_of_orders": [{"order": "parallel spins", "energy_meV_per_magnetic_atom": 0}, {"order": "spins opposed in all of the Am1–Am1 pairs at 3.70 Å, none of the Am2–Am2 pairs at 3.77 Å and none of the Am1–Am2 pairs at 3.79 Å", "energy_meV_per_magnetic_atom": 0.6}, {"order": "spins opposed in all of the Am1–Am1 pairs at 3.70 Å, all of the Am2–Am2 pairs at 3.77 Å and all of the Am1–Am2 pairs at 3.79 Å", "energy_meV_per_magnetic_atom": 1.4}]}, "structure": {"cell": {"a": 12.225, "b": 5.472, "c": 7.677, "beta": 108.04}, "sites": [["Pa", "4c", 0.1664, 0, 0.0851], ["Am", "4c", 0.0004, 0.5101, 0.241], ["Am", "4c", 0.1744, 0.978, 0.5867], ["O", "2a", 0, 0.2313, 0], ["O", "2a", 0, 0.7655, 0], ["O", "2b", 0, 0.7408, 0.5], ["O", "4c", 0.1617, 0.2441, 0.8316], ["O", "4c", 0.1612, 0.236, 0.33], ["O", "4c", 0.169, 0.7543, 0.3166], ["O", "4c", 0.1765, 0.744, 0.8529]], "relaxed_in": "r²SCAN", "starting_structure": "a guess, made by putting other elements into another crystal's structure, with its cell estimated from like compounds, by learned potentials and a fit to DFT's volumes"}, "ground_state": {"method": "r²SCAN", "program": "dft", "energy_above_hull_meV_per_atom": 37}, "notes_on_the_results": {"notes": ["By their coarse meshes of k-points, the list's energies can be several meV off.", "The magnetic order is undecided, since the lowest states are too close to rank with confidence. One of them has opposed spins and no net moment, and the values are for another.", "This is the lowest state found from 19 collinear starts. The list's distances and energies, per Am, are from rougher runs with fewer k-points, on the structure relaxed from parallel spins. With the full k-points, and relaxed only where that promised a gain, the best other state lies 0.6 meV per Am higher. In the rougher runs, an opposed order at +1.4 meV per Am has a gap in r²SCAN that is 0.09 eV wider than parallel spins'. The list leaves out further states, from +2.0 up."]}}